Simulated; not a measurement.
{"material": "PtSb on ZnO(0001)", "family": "contacts to zinc oxide and gallium oxide", "design": {"semiconductor": "ZnO", "face": "(0001)", "contact": "PtSb"}, "name": "PtSb on ZnO(0001)", "semiconductor": "ZnO", "semiconductor_face": "(0001)", "contact": "PtSb", "contact_structure": "relaxed from COD 1538731", "contact_space_group": "P6_3/mmc", "spin": "none, so any magnetic order is left out", "terminating_element": null, "segregated_element": null, "method": "Periodic cells of alternating semiconductor and contact, each with two interfaces and its own orientation of the contact, which takes the strain. The learned potential PET-MAD chose each cell's endings and arrangement. Our DFT code then relaxed all but the semiconductor's middle in r²SCAN (PAW, 480 eV). A barrier joins r²SCAN's Fermi level to the bulk's HSE06 band edges through the electrostatic potential in that middle, with spin–orbit coupling in the valence edge. It is the named face's, and the interface energy is the mean of that face's and the opposite one's. The interface energy is against the bulk semiconductor and the strained contact, whose strain energy is the learned potential's, at the chemical potentials given, which are in the middle of any range that is left free, and against the pure element for any added atoms. That with no reservoir has each cell at the potentials that favour it least, of those that the two crystals allow. A relaxation has settled once its forces are under 0.12 eV/Å and the next step promises under 0.03 eV, or once they are under 0.35 eV/Å and two steps have gained under 0.03 eV.", "check_against_measurements": {"summary": "This method failed its comparison with measurements on such contacts. Against published electron barriers of 28 contacts on ZnO and β-Ga₂O₃, it was 0.57 eV off (root mean square), and 0.28 eV too low on average. The difference between two contacts was 0.75 eV off, which is worse than the 0.25 eV of predicting none, as it makes barriers vary with the metal far more than measured ones do. Compounds and interface energies are unchecked. That comparison came before the search was made to favour stoichiometric faces, and a rerun of most of its cases was still worse than predicting none. The calculated gaps of ZnO and β-Ga₂O₃ are only 2.50 and 4.19 eV, against a measured 3.35 (as quoted in Allen's thesis, University of Canterbury, 2008) and 4.88 (as quoted by Mock et al., Physical Review B 96, 245205, 2017), so hole barriers are probably too low. So these values are this method's, and aren't known to be a real contact's.", "properties": {}}, "notes": ["on this polar face the barrier is rough, as the potential's slope in the semiconductor's middle is followed in a straight line to the face", "every interface is clean and at 0 K; the search lets the outer 3 to 4 Å of each crystal mix, which for a reactive metal can take up most or all of the contact, as that may be only 11 Å thick", "the search is short and can miss the lowest arrangement, and the barriers have no image lowering or band bending", "the k-mesh is shifted to leave out the zone's centre, so states at a band's very edge aren't sampled; a negative barrier means that the Fermi level lies in the band, and its size is rough", "VASP supplied the band edges' small steps from the k-mesh to the true extrema, and the spin–orbit shift", "in choosing the cells, any more or less O than a stoichiometric face has was priced at whichever end of the semiconductor's range of chemical potentials favours it least", "the search could add or remove outer atoms, so the element that meets the contact needn't be the one that usually ends this face"], "caution": "Some of these results are doubtful; see the notes after them.", "electron_barrier_eV": -0.32, "hole_barrier_eV": 2.82, "hse06_band_gap_eV": 2.5, "interface_energy_J_per_m2": 1.19, "interface_energy_with_no_reservoir_J_per_m2": 1.3, "values_are": "means over the cells", "cells_without_a_result": 0, "barrier_standard_error_eV": 0.19, "barrier_standard_error_is": "from the 0.27 eV by which such a contact's cells usually scatter", "chemical_potentials_against_the_elements_eV": {"Zn": -1.64, "O": -1.64, "Pt": -0.43, "Sb": -0.43}, "cells": [{"contact_face": "(0001)", "contact_strains_percent": [2.5, 2.5], "area_angstrom2": 63.6, "formula": "O63Pt24Sb28Zn63", "electron_barrier_eV": -0.32, "hole_barrier_eV": 2.82, "interface_energy_J_per_m2": 1.08, "rough_electron_barrier_at_the_opposite_face_eV": 0.67, "k_mesh": [4, 4, 1], "largest_force_eV_per_angstrom": 0.118, "relaxation_settled": true, "thickest_mixed_layer_angstrom": 0.0, "contact_atoms": 52, "contact_atoms_over_3.6_angstrom_from_the_semiconductors": 40, "structure_from_the_learned_potential": {"lattice_angstrom": [[-1.619, 8.415, 0.0], [-6.478, -5.61, 0.0], [0.53, -0.819, 42.027]], "species": ["Sb", "Sb", "Sb", "Sb", "Pt", "Pt", "Pt", "Pt", "Sb", "Sb", "Sb", "Sb", "O", "O", "O", "O", "O", "O", "O", "Zn", "Zn", "Zn", "Zn", "Zn", "Zn", "Zn", "O", "O", "O", "O", "O", "O", "O", "Zn", "Zn", "Zn", "Zn", "Zn", "Zn", "Zn", "O", "O", "O", "O", "O", "O", "O", "Zn", "Zn", "Zn", "Zn", "Zn", "Zn", "Zn", "O", "O", "O", "O", "O", "O", "O", "Zn", "Zn", "Zn", "Zn", "Zn", "Zn", "Zn", "O", "O", "O", "O", "O", "O", "O", "Zn", "Zn", "Zn", "Zn", "Zn", "Zn", "Zn", "O", "O", "O", "O", "O", "O", "O", "Zn", "Zn", "Zn", "Zn", "Zn", "Zn", "Zn", "O", "O", "O", "O", "O", "O", "O", "Zn", "Zn", "Zn", "Zn", "Zn", "Zn", "Zn", "O", "O", "O", "O", "O", "O", "O", "Zn", "Zn", "Zn", "Zn", "Zn", "Zn", "Zn", "O", "O", "O", "O", "O", "O", "Zn", "Zn", "Zn", "O", "Zn", "Zn", "Zn", "Zn", "Sb", "Sb", "Sb", "Sb", "Pt", "Pt", "Pt", "Pt", "Sb", "Sb", "Sb", "Sb", "Pt", "Pt", "Pt", "Pt", "Sb", "Sb", "Sb", "Sb", "Pt", "Pt", "Pt", "Pt", "Sb", "Sb", "Sb", "Sb", "Pt", "Pt", "Pt", "Pt", "Sb", "Sb", "Sb", "Sb", "Pt", "Pt", "Pt", "Pt"], "cartesian_positions_angstrom": [[-4.459, -3.142, -15.379], [-5.25, 1.065, -15.463], [-1.997, 3.897, -15.364], [-1.176, -0.335, -15.336], [-2.843, 1.585, -14.031], [-6.846, 2.917, -13.966], [-6.043, -1.238, -13.99], [-3.591, 5.762, -13.866], [-1.042, 6.186, -12.793], [-3.549, -0.704, -12.884], [-4.504, 3.355, -12.88], [-0.534, 2.151, -12.78], [-4.765, 2.864, -10.847], [-3.324, -0.109, -10.864], [-1.487, 2.737, -10.877], [-4.914, -2.789, -10.66], [-6.622, 0.134, -10.846], [-0.039, 0.035, -10.617], [-3.222, 5.577, -10.562], [-3.152, 1.812, -10.246], [-6.483, 1.996, -10.126], [-1.662, 4.592, -10.114], [-1.572, -0.986, -10.112], [-5.036, -0.948, -10.15], [-4.894, 4.822, -10.09], [-6.383, -3.792, -9.935], [-3.223, 1.863, -8.275], [-6.448, 1.876, -8.163], [-1.597, 4.639, -8.143], [-1.634, -0.923, -8.117], [-4.883, -0.899, -8.183], [-6.478, -3.736, -8.003], [-4.876, 4.667, -8.109], [-3.232, 5.603, -7.545], [-6.492, 0.013, -7.503], [-1.616, 8.383, -7.491], [-3.253, 0.01, -7.537], [-4.826, 2.797, -7.529], [-1.651, 2.788, -7.479], [-4.843, -2.764, -7.483], [-4.851, -2.792, -5.514], [-6.481, 0.005, -5.537], [-3.245, 0.008, -5.561], [-4.849, 2.799, -5.555], [0.002, -0.007, -5.519], [-1.632, 2.804, -5.519], [-3.235, 5.608, -5.554], [-6.475, -3.741, -4.91], [-1.625, 4.68, -4.903], [-4.859, -0.924, -4.9], [-6.47, 1.874, -4.902], [-1.629, -0.94, -4.913], [-3.245, 1.862, -4.895], [-4.849, 4.672, -4.912], [-6.478, -3.74, -2.929], [-1.619, 4.675, -2.929], [-4.858, -0.935, -2.929], [-6.478, 1.87, -2.929], [-1.619, -0.935, -2.929], [-3.239, 1.87, -2.929], [-4.858, 4.675, -2.929], [-4.858, -2.805, -2.296], [-6.478, 0.0, -2.296], [-3.239, 0.0, -2.296], [-4.858, 2.805, -2.296], [0.0, 0.0, -2.296], [-1.619, 2.805, -2.296], [-3.239, 5.61, -2.296], [-4.858, -2.805, -0.316], [-6.478, 0.0, -0.316], [-3.239, 0.0, -0.316], [-4.858, 2.805, -0.316], [0.0, 0.0, -0.316], [-1.619, 2.805, -0.316], [-3.239, 5.61, -0.316], [-6.478, -3.74, 0.316], [-1.619, 4.675, 0.316], [-4.858, -0.935, 0.316], [-6.478, 1.87, 0.316], [-1.619, -0.935, 0.316], [-3.239, 1.87, 0.316], [-4.858, 4.675, 0.316], [-6.478, -3.74, 2.296], [-1.619, 4.675, 2.296], [-4.858, -0.935, 2.296], [-6.478, 1.87, 2.296], [-1.619, -0.935, 2.296], [-3.239, 1.87, 2.296], [-4.858, 4.675, 2.296], [-4.858, -2.805, 2.929], [-6.478, 0.0, 2.929], [-3.239, 0.0, 2.929], [-4.858, 2.805, 2.929], [0.0, 0.0, 2.929], [-1.619, 2.805, 2.929], [-3.239, 5.61, 2.929], [-4.864, -2.806, 4.935], [-6.473, -0.001, 4.916], [-3.24, 0.003, 4.925], [-4.862, 2.812, 4.92], [-0.011, 0.0, 4.912], [-1.618, 2.803, 4.924], [-3.24, 5.607, 4.929], [-6.485, -3.754, 5.527], [-1.612, 4.674, 5.511], [-4.859, -0.932, 5.52], [-6.488, 1.872, 5.497], [-1.621, -0.934, 5.52], [-3.244, 1.875, 5.512], [-4.86, 4.674, 5.528], [-1.588, 4.678, 7.513], [-1.623, -0.935, 7.522], [-3.255, 1.893, 7.514], [-6.493, -3.78, 7.535], [-6.504, 1.875, 7.481], [-4.852, -0.925, 7.53], [-4.861, 4.675, 7.547], [-6.47, 0.038, 8.119], [-4.901, 2.776, 8.101], [-4.892, -2.806, 8.052], [0.0, -0.038, 8.178], [-3.224, 0.025, 8.089], [-3.21, 5.608, 8.069], [-1.623, 2.808, 8.093], [-6.407, 0.084, 10.111], [-4.977, 2.803, 10.106], [-4.905, -2.798, 10.099], [-0.03, -0.113, 10.179], [-3.222, 0.08, 10.106], [-3.201, 5.563, 10.092], [-4.872, 4.681, 10.43], [-6.498, 1.88, 11.076], [-4.823, -0.92, 10.556], [-1.615, 2.822, 10.093], [-1.686, -0.988, 10.769], [-6.522, -3.795, 10.712], [-3.274, 1.952, 10.724], [-1.546, 4.685, 10.723], [-3.001, -1.616, 13.205], [-7.289, -0.408, 13.215], [-6.376, -4.336, 13.255], [-3.796, 2.5, 13.246], [-6.374, 2.031, 13.936], [-5.497, -2.063, 14.361], [-3.16, 4.848, 14.427], [-2.237, 0.682, 14.45], [-2.256, 7.195, 15.674], [-4.708, 0.251, 15.663], [-1.455, 3.029, 15.769], [-5.566, 4.404, 15.676], [-2.308, 0.662, 17.174], [-5.494, -2.147, 17.127], [-3.071, 4.912, 17.168], [-6.319, 2.085, 16.951], [-6.327, -4.471, 18.444], [-3.094, -1.656, 18.447], [-7.117, -0.228, 18.446], [-3.916, 2.568, 18.445], [-2.284, 0.704, 19.851], [-5.529, -2.106, 19.829], [-3.096, 4.908, 19.863], [-6.332, 2.1, 19.76], [-1.475, 3.048, 21.192], [-4.719, 0.244, 21.184], [-2.274, 7.249, 21.185], [-5.523, 4.44, 21.185], [-2.282, 0.718, 22.547], [-5.52, -2.086, 22.544], [-3.086, 4.92, 22.589], [-6.325, 2.116, 22.526], [-6.327, -4.439, 23.919], [-3.098, -1.634, 23.927], [-7.158, -0.215, 23.929], [-3.895, 2.588, 23.928], [-2.266, 0.686, 25.24], [-5.543, -2.116, 25.252], [-3.131, 4.933, 25.341], [-6.335, 2.125, 25.265]]}, "structure_relaxed_in_r2scan": {"lattice_angstrom": [[-1.619, 8.415, 0.0], [-6.478, -5.61, 0.0], [0.543, -0.832, 41.971]], "species": ["Sb", "Sb", "Sb", "Sb", "Pt", "Pt", "Pt", "Pt", "Sb", "Sb", "Sb", "Sb", "O", "O", "O", "O", "O", "O", "O", "Zn", "Zn", "Zn", "Zn", "Zn", "Zn", "Zn", "O", "O", "O", "O", "O", "O", "O", "Zn", "Zn", "Zn", "Zn", "Zn", "Zn", "Zn", "O", "O", "O", "O", "O", "O", "O", "Zn", "Zn", "Zn", "Zn", "Zn", "Zn", "Zn", "O", "O", "O", "O", "O", "O", "O", "Zn", "Zn", "Zn", "Zn", "Zn", "Zn", "Zn", "O", "O", "O", "O", "O", "O", "O", "Zn", "Zn", "Zn", "Zn", "Zn", "Zn", "Zn", "O", "O", "O", "O", "O", "O", "O", "Zn", "Zn", "Zn", "Zn", "Zn", "Zn", "Zn", "O", "O", "O", "O", "O", "O", "O", "Zn", "Zn", "Zn", "Zn", "Zn", "Zn", "Zn", "O", "O", "O", "O", "O", "O", "O", "Zn", "Zn", "Zn", "Zn", "Zn", "Zn", "Zn", "O", "O", "O", "O", "O", "O", "Zn", "Zn", "Zn", "O", "Zn", "Zn", "Zn", "Zn", "Sb", "Sb", "Sb", "Sb", "Pt", "Pt", "Pt", "Pt", "Sb", "Sb", "Sb", "Sb", "Pt", "Pt", "Pt", "Pt", "Sb", "Sb", "Sb", "Sb", "Pt", "Pt", "Pt", "Pt", "Sb", "Sb", "Sb", "Sb", "Pt", "Pt", "Pt", "Pt", "Sb", "Sb", "Sb", "Sb", "Pt", "Pt", "Pt", "Pt"], "cartesian_positions_angstrom": [[-4.486, -3.179, -15.396], [-5.269, 1.032, -15.467], [-1.991, 3.861, -15.373], [-1.188, -0.365, -15.339], [-2.846, 1.597, -13.996], [-6.856, 2.911, -13.946], [-6.01, -1.232, -13.968], [-3.535, 5.758, -13.83], [-1.016, 6.184, -12.796], [-3.534, -0.696, -12.9], [-4.504, 3.372, -12.896], [-0.525, 2.165, -12.791], [-4.755, 2.872, -10.864], [-3.33, -0.112, -10.87], [-1.489, 2.746, -10.85], [-4.916, -2.784, -10.618], [-6.614, 0.143, -10.819], [-0.042, 0.029, -10.564], [-3.228, 5.572, -10.494], [-3.148, 1.81, -10.271], [-6.47, 2.009, -10.135], [-1.653, 4.598, -10.11], [-1.584, -0.985, -10.111], [-5.041, -0.938, -10.151], [-4.903, 4.811, -10.079], [-6.398, -3.785, -9.93], [-3.227, 1.864, -8.279], [-6.445, 1.878, -8.155], [-1.595, 4.639, -8.124], [-1.642, -0.92, -8.096], [-4.885, -0.898, -8.171], [-6.482, -3.732, -7.986], [-4.881, 4.663, -8.084], [-3.233, 5.603, -7.562], [-6.493, 0.018, -7.508], [-1.614, 8.384, -7.507], [-3.257, 0.017, -7.541], [-4.823, 2.794, -7.53], [-1.657, 2.787, -7.485], [-4.847, -2.76, -7.49], [-4.852, -2.791, -5.506], [-6.48, 0.005, -5.529], [-3.246, 0.008, -5.553], [-4.848, 2.797, -5.545], [0.004, -0.009, -5.516], [-1.634, 2.802, -5.512], [-3.235, 5.608, -5.551], [-6.475, -3.742, -4.921], [-1.626, 4.68, -4.913], [-4.859, -0.923, -4.907], [-6.471, 1.875, -4.91], [-1.627, -0.94, -4.925], [-3.244, 1.862, -4.898], [-4.849, 4.673, -4.922], [-6.478, -3.74, -2.929], [-1.619, 4.675, -2.929], [-4.858, -0.935, -2.929], [-6.478, 1.87, -2.929], [-1.619, -0.935, -2.929], [-3.239, 1.87, -2.929], [-4.858, 4.675, -2.929], [-4.858, -2.805, -2.296], [-6.478, 0.0, -2.296], [-3.239, 0.0, -2.296], [-4.858, 2.805, -2.296], [0.0, 0.0, -2.296], [-1.619, 2.805, -2.296], [-3.239, 5.61, -2.296], [-4.858, -2.805, -0.316], [-6.478, 0.0, -0.316], [-3.239, 0.0, -0.316], [-4.858, 2.805, -0.316], [0.0, 0.0, -0.316], [-1.619, 2.805, -0.316], [-3.239, 5.61, -0.316], [-6.478, -3.74, 0.316], [-1.619, 4.675, 0.316], [-4.858, -0.935, 0.316], [-6.478, 1.87, 0.316], [-1.619, -0.935, 0.316], [-3.239, 1.87, 0.316], [-4.858, 4.675, 0.316], [-6.478, -3.74, 2.296], [-1.619, 4.675, 2.296], [-4.858, -0.935, 2.296], [-6.478, 1.87, 2.296], [-1.619, -0.935, 2.296], [-3.239, 1.87, 2.296], [-4.858, 4.675, 2.296], [-4.858, -2.805, 2.929], [-6.478, 0.0, 2.929], [-3.239, 0.0, 2.929], [-4.858, 2.805, 2.929], [0.0, 0.0, 2.929], [-1.619, 2.805, 2.929], [-3.239, 5.61, 2.929], [-4.862, -2.808, 4.92], [-6.472, 0.001, 4.902], [-3.24, 0.004, 4.91], [-4.862, 2.813, 4.906], [-0.008, 0.0, 4.899], [-1.616, 2.804, 4.911], [-3.239, 5.608, 4.915], [-6.482, -3.752, 5.54], [-1.61, 4.677, 5.523], [-4.858, -0.932, 5.529], [-6.486, 1.873, 5.51], [-1.62, -0.932, 5.53], [-3.244, 1.878, 5.523], [-4.859, 4.676, 5.542], [-1.584, 4.684, 7.505], [-1.621, -0.931, 7.511], [-3.256, 1.897, 7.506], [-6.491, -3.776, 7.529], [-6.502, 1.876, 7.478], [-4.85, -0.925, 7.516], [-4.858, 4.677, 7.539], [-6.46, 0.037, 8.148], [-4.901, 2.782, 8.13], [-4.888, -2.801, 8.087], [0.002, -0.037, 8.199], [-3.226, 0.027, 8.113], [-3.206, 5.612, 8.096], [-1.622, 2.813, 8.117], [-6.382, 0.077, 10.122], [-4.978, 2.814, 10.118], [-4.896, -2.799, 10.108], [-0.027, -0.11, 10.181], [-3.223, 0.089, 10.103], [-3.192, 5.575, 10.098], [-4.856, 4.694, 10.487], [-6.5, 1.878, 11.048], [-4.804, -0.926, 10.643], [-1.611, 2.834, 10.098], [-1.688, -0.971, 10.792], [-6.521, -3.788, 10.74], [-3.265, 1.959, 10.75], [-1.536, 4.694, 10.759], [-3.023, -1.589, 13.211], [-7.268, -0.343, 13.244], [-6.365, -4.321, 13.282], [-3.811, 2.523, 13.269], [-6.366, 2.071, 14.025], [-5.499, -2.025, 14.373], [-3.158, 4.866, 14.426], [-2.227, 0.714, 14.459], [-2.278, 7.184, 15.699], [-4.71, 0.243, 15.686], [-1.461, 3.024, 15.768], [-5.576, 4.359, 15.677], [-2.333, 0.589, 17.173], [-5.496, -2.222, 17.121], [-3.123, 4.843, 17.164], [-6.349, 2.035, 16.997], [-6.336, -4.46, 18.498], [-3.093, -1.66, 18.501], [-7.122, -0.216, 18.497], [-3.914, 2.57, 18.502], [-2.272, 0.763, 19.848], [-5.507, -2.056, 19.816], [-3.069, 4.966, 19.859], [-6.324, 2.14, 19.782], [-1.472, 3.072, 21.173], [-4.712, 0.258, 21.171], [-2.276, 7.271, 21.158], [-5.515, 4.453, 21.172], [-2.282, 0.73, 22.531], [-5.533, -2.08, 22.518], [-3.088, 4.914, 22.583], [-6.324, 2.109, 22.525], [-6.336, -4.459, 23.862], [-3.103, -1.66, 23.866], [-7.16, -0.236, 23.871], [-3.892, 2.573, 23.875], [-2.261, 0.591, 25.217], [-5.545, -2.197, 25.213], [-3.133, 4.871, 25.337], [-6.378, 2.088, 25.235]]}}, {"contact_face": "(10-10)", "contact_strains_percent": [3.4, 1.5], "area_angstrom2": 72.7, "formula": "O72Pt24Sb24Zn72", "electron_barrier_eV": -0.31, "hole_barrier_eV": 2.81, "interface_energy_J_per_m2": 1.3, "rough_electron_barrier_at_the_opposite_face_eV": 0.28, "k_mesh": [6, 2, 1], "largest_force_eV_per_angstrom": 0.113, "relaxation_settled": true, "thickest_mixed_layer_angstrom": 0.0, "contact_atoms": 48, "contact_atoms_over_3.6_angstrom_from_the_semiconductors": 31, "structure_from_the_learned_potential": {"lattice_angstrom": [[0.0, 5.61, 0.0], [-12.955, 0.0, 0.0], [-0.527, -0.596, 37.921]], "species": ["Sb", "Sb", "Sb", "Pt", "Pt", "Pt", "Pt", "Pt", "Pt", "Sb", "Sb", "Sb", "O", "O", "O", "O", "O", "O", "O", "O", "Zn", "Zn", "Zn", "Zn", "Zn", "Zn", "Zn", "Zn", "O", "O", "O", "O", "O", "O", "O", "O", "Zn", "Zn", "Zn", "Zn", "Zn", "Zn", "Zn", "Zn", "O", "O", "O", "O", "O", "O", "O", "O", "Zn", "Zn", "Zn", "Zn", "Zn", "Zn", "Zn", "Zn", "O", "O", "O", "O", "O", "O", "O", "O", "Zn", "Zn", "Zn", "Zn", "Zn", "Zn", "Zn", "Zn", "O", "O", "O", "O", "O", "O", "O", "O", "Zn", "Zn", "Zn", "Zn", "Zn", "Zn", "Zn", "Zn", "O", "O", "O", "O", "O", "O", "O", "O", "Zn", "Zn", "Zn", "Zn", "Zn", "Zn", "Zn", "Zn", "O", "O", "O", "O", "O", "O", "O", "O", "Zn", "Zn", "Zn", "Zn", "Zn", "Zn", "Zn", "Zn", "Zn", "O", "O", "O", "O", "O", "O", "O", "O", "Zn", "Zn", "Zn", "Zn", "Zn", "Zn", "Zn", "O", "O", "Zn", "Zn", "Zn", "O", "O", "O", "O", "O", "Zn", "Zn", "O", "Zn", "Zn", "Zn", "Sb", "Sb", "Sb", "Pt", "Pt", "Pt", "Pt", "Pt", "Pt", "Sb", "Sb", "Sb", "Sb", "Sb", "Sb", "Pt", "Pt", "Pt", "Pt", "Pt", "Pt", "Sb", "Sb", "Sb", "Sb", "Sb", "Sb", "Pt", "Pt", "Pt", "Pt", "Pt", "Pt", "Sb", "Sb", "Sb"], "cartesian_positions_angstrom": [[-1.614, 0.931, -14.745], [-10.248, 1.183, -14.671], [-5.941, 1.188, -14.667], [-12.489, 2.393, -13.793], [-3.698, 2.391, -13.793], [-8.098, 2.649, -13.513], [-12.411, 5.227, -13.61], [-3.777, 5.228, -13.612], [-8.094, 5.455, -13.778], [-1.616, 3.668, -12.747], [-10.283, 4.064, -12.494], [-5.908, 4.071, -12.491], [-1.619, 3.019, -10.765], [-11.177, 2.937, -10.808], [-5.016, 2.939, -10.806], [0.033, 5.713, -10.669], [-3.266, 5.713, -10.671], [-6.425, 5.358, -10.806], [-9.766, 5.356, -10.806], [-8.096, 2.644, -10.693], [-8.096, 4.495, -10.096], [-12.882, 1.978, -10.278], [-3.311, 1.978, -10.278], [-4.716, 4.743, -9.903], [-11.472, 4.742, -9.904], [-1.617, 4.977, -10.022], [-9.704, 1.692, -10.222], [-6.489, 1.694, -10.221], [0.005, 1.939, -8.248], [-3.242, 1.939, -8.249], [-1.618, 4.753, -8.082], [-11.348, 4.676, -8.002], [-4.844, 4.675, -8.002], [-8.096, 4.63, -8.143], [-6.455, 1.797, -8.217], [-9.737, 1.796, -8.217], [-8.097, 2.723, -7.577], [-3.231, 0.103, -7.481], [-0.007, 0.103, -7.481], [-9.685, 5.584, -7.466], [-6.508, 5.584, -7.467], [-1.619, 2.852, -7.565], [-4.876, 2.761, -7.508], [-11.317, 2.76, -7.508], [-9.705, -0.009, -5.512], [-11.328, 2.796, -5.54], [-6.488, -0.009, -5.512], [-8.097, 2.781, -5.591], [-3.239, 0.027, -5.519], [-4.866, 2.796, -5.54], [0.0, 0.027, -5.519], [-1.619, 2.82, -5.577], [-11.343, 4.672, -4.909], [-0.01, 1.896, -4.896], [-8.097, 4.635, -4.899], [-9.71, 1.864, -4.898], [-4.851, 4.672, -4.909], [-6.485, 1.864, -4.898], [-1.62, 4.683, -4.909], [-3.23, 1.896, -4.895], [-11.336, 4.675, -2.929], [0.0, 1.87, -2.929], [-8.097, 4.675, -2.929], [-9.716, 1.87, -2.929], [-4.858, 4.675, -2.929], [-6.478, 1.87, -2.929], [-1.619, 4.675, -2.929], [-3.239, 1.87, -2.929], [-9.716, 0.0, -2.296], [-11.336, 2.805, -2.296], [-6.478, 0.0, -2.296], [-8.097, 2.805, -2.296], [-3.239, 0.0, -2.296], [-4.858, 2.805, -2.296], [0.0, 0.0, -2.296], [-1.619, 2.805, -2.296], [-9.716, 0.0, -0.316], [-11.336, 2.805, -0.316], [-6.478, 0.0, -0.316], [-8.097, 2.805, -0.316], [-3.239, 0.0, -0.316], [-4.858, 2.805, -0.316], [0.0, 0.0, -0.316], [-1.619, 2.805, -0.316], [-11.336, 4.675, 0.316], [0.0, 1.87, 0.316], [-8.097, 4.675, 0.316], [-9.716, 1.87, 0.316], [-4.858, 4.675, 0.316], [-6.478, 1.87, 0.316], [-1.619, 4.675, 0.316], [-3.239, 1.87, 0.316], [-11.336, 4.675, 2.296], [0.0, 1.87, 2.296], [-8.097, 4.675, 2.296], [-9.716, 1.87, 2.296], [-4.858, 4.675, 2.296], [-6.478, 1.87, 2.296], [-1.619, 4.675, 2.296], [-3.239, 1.87, 2.296], [-9.716, 0.0, 2.929], [-11.336, 2.805, 2.929], [-6.478, 0.0, 2.929], [-8.097, 2.805, 2.929], [-3.239, 0.0, 2.929], [-4.858, 2.805, 2.929], [0.0, 0.0, 2.929], [-1.619, 2.805, 2.929], [-9.704, 0.004, 4.917], [-11.339, 2.784, 4.914], [-6.48, 0.009, 4.927], [-8.096, 2.817, 4.917], [-3.253, 0.003, 4.916], [-4.862, 2.815, 4.917], [0.0, 0.0, 4.91], [-1.618, 2.783, 4.914], [-11.329, 4.664, 5.477], [-0.0, 1.86, 5.547], [-8.092, 4.676, 5.55], [-9.707, 1.873, 5.527], [-4.867, 4.676, 5.544], [-6.48, 1.882, 5.527], [-1.627, 4.663, 5.473], [-3.251, 1.873, 5.526], [-6.479, 0.047, 8.115], [-9.696, 1.881, 7.524], [-3.262, 1.88, 7.524], [-0.0, 1.842, 7.559], [-1.626, 4.641, 7.45], [-11.329, 4.643, 7.455], [-6.481, 1.908, 7.521], [-8.096, 4.683, 7.554], [-4.864, 4.682, 7.55], [-4.87, 2.81, 8.166], [-8.092, 2.809, 8.174], [-9.757, 0.002, 8.085], [-0.002, 5.532, 8.063], [-3.202, -0.004, 8.076], [-11.321, 2.808, 8.11], [-1.636, 2.807, 8.105], [-4.863, 2.85, 10.194], [-8.102, 2.852, 10.201], [-6.481, 1.964, 11.005], [-8.12, 4.755, 10.591], [-4.843, 4.751, 10.596], [-9.832, 0.004, 10.057], [-3.129, -0.012, 10.047], [-0.006, 5.418, 10.026], [-11.34, 2.784, 10.124], [-1.625, 2.777, 10.121], [-11.331, 4.607, 10.914], [-1.63, 4.599, 10.919], [-6.478, 0.112, 10.116], [-12.96, 1.753, 10.47], [-9.747, 1.877, 10.778], [-3.224, 1.864, 10.742], [-8.56, 0.492, 12.883], [-4.345, 0.499, 12.885], [-12.934, 0.668, 12.87], [-6.45, -0.91, 13.963], [-6.459, 1.943, 13.785], [-2.059, -0.887, 13.664], [-10.856, -0.878, 13.672], [-10.668, 1.962, 13.793], [-2.232, 1.953, 13.823], [-4.281, 3.351, 14.888], [-8.631, 3.359, 14.888], [-12.93, 3.299, 14.82], [-6.463, 0.582, 16.23], [-10.774, 0.521, 16.155], [-2.142, 0.48, 16.157], [-8.627, -0.862, 17.302], [-12.924, -0.899, 17.263], [-4.305, -0.876, 17.301], [-8.64, 1.948, 17.321], [-12.941, 1.911, 17.28], [-4.284, 1.934, 17.313], [-6.465, 3.354, 18.454], [-10.786, 3.34, 18.441], [-2.127, 3.292, 18.414], [-8.624, 0.506, 19.693], [-12.93, 0.528, 19.659], [-4.307, 0.53, 19.686], [-10.773, -0.864, 20.843], [-2.137, -0.904, 20.746], [-6.469, -0.861, 20.857], [-10.772, 1.933, 20.825], [-2.14, 1.902, 20.845], [-6.481, 1.936, 20.827], [-8.624, 3.29, 21.983], [-12.923, 3.34, 21.915], [-4.315, 3.342, 21.916]]}, "structure_relaxed_in_r2scan": {"lattice_angstrom": [[0.0, 5.61, 0.0], [-12.955, 0.0, 0.0], [-0.523, -0.606, 37.808]], "species": ["Sb", "Sb", "Sb", "Pt", "Pt", "Pt", "Pt", "Pt", "Pt", "Sb", "Sb", "Sb", "O", "O", "O", "O", "O", "O", "O", "O", "Zn", "Zn", "Zn", "Zn", "Zn", "Zn", "Zn", "Zn", "O", "O", "O", "O", "O", "O", "O", "O", "Zn", "Zn", "Zn", "Zn", "Zn", "Zn", "Zn", "Zn", "O", "O", "O", "O", "O", "O", "O", "O", "Zn", "Zn", "Zn", "Zn", "Zn", "Zn", "Zn", "Zn", "O", "O", "O", "O", "O", "O", "O", "O", "Zn", "Zn", "Zn", "Zn", "Zn", "Zn", "Zn", "Zn", "O", "O", "O", "O", "O", "O", "O", "O", "Zn", "Zn", "Zn", "Zn", "Zn", "Zn", "Zn", "Zn", "O", "O", "O", "O", "O", "O", "O", "O", "Zn", "Zn", "Zn", "Zn", "Zn", "Zn", "Zn", "Zn", "O", "O", "O", "O", "O", "O", "O", "O", "Zn", "Zn", "Zn", "Zn", "Zn", "Zn", "Zn", "Zn", "Zn", "O", "O", "O", "O", "O", "O", "O", "O", "Zn", "Zn", "Zn", "Zn", "Zn", "Zn", "Zn", "O", "O", "Zn", "Zn", "Zn", "O", "O", "O", "O", "O", "Zn", "Zn", "O", "Zn", "Zn", "Zn", "Sb", "Sb", "Sb", "Pt", "Pt", "Pt", "Pt", "Pt", "Pt", "Sb", "Sb", "Sb", "Sb", "Sb", "Sb", "Pt", "Pt", "Pt", "Pt", "Pt", "Pt", "Sb", "Sb", "Sb", "Sb", "Sb", "Sb", "Pt", "Pt", "Pt", "Pt", "Pt", "Pt", "Sb", "Sb", "Sb"], "cartesian_positions_angstrom": [[-1.616, 0.948, -14.686], [-10.246, 1.212, -14.593], [-5.939, 1.232, -14.577], [-12.523, 2.441, -13.817], [-3.652, 2.466, -13.837], [-8.103, 2.662, -13.524], [-12.351, 5.246, -13.656], [-3.84, 5.266, -13.632], [-8.09, 5.44, -13.813], [-1.61, 3.721, -12.725], [-10.26, 4.09, -12.486], [-5.927, 4.087, -12.48], [-1.618, 2.984, -10.778], [-11.17, 2.936, -10.817], [-5.024, 2.937, -10.816], [0.033, 5.693, -10.622], [-3.273, 5.694, -10.629], [-6.424, 5.346, -10.801], [-9.768, 5.345, -10.804], [-8.097, 2.642, -10.658], [-8.097, 4.492, -10.082], [-12.877, 1.962, -10.288], [-3.314, 1.963, -10.291], [-4.721, 4.718, -9.891], [-11.472, 4.714, -9.894], [-1.621, 4.953, -10.008], [-9.707, 1.69, -10.226], [-6.488, 1.69, -10.223], [0.005, 1.94, -8.242], [-3.244, 1.939, -8.244], [-1.62, 4.743, -8.062], [-11.344, 4.67, -7.987], [-4.849, 4.671, -7.985], [-8.097, 4.631, -8.13], [-6.453, 1.793, -8.212], [-9.741, 1.793, -8.213], [-8.097, 2.72, -7.589], [-3.233, 0.102, -7.488], [-0.005, 0.101, -7.49], [-9.687, 5.584, -7.463], [-6.507, 5.584, -7.462], [-1.619, 2.843, -7.563], [-4.874, 2.757, -7.504], [-11.319, 2.757, -7.504], [-9.704, -0.013, -5.502], [-11.327, 2.791, -5.531], [-6.49, -0.013, -5.502], [-8.097, 2.777, -5.593], [-3.239, 0.024, -5.517], [-4.867, 2.791, -5.531], [0.0, 0.024, -5.518], [-1.62, 2.814, -5.568], [-11.344, 4.67, -4.914], [-0.009, 1.891, -4.898], [-8.097, 4.63, -4.903], [-9.707, 1.862, -4.901], [-4.85, 4.67, -4.913], [-6.487, 1.862, -4.901], [-1.619, 4.682, -4.916], [-3.23, 1.892, -4.898], [-11.336, 4.675, -2.929], [0.0, 1.87, -2.929], [-8.097, 4.675, -2.929], [-9.716, 1.87, -2.929], [-4.858, 4.675, -2.929], [-6.478, 1.87, -2.929], [-1.619, 4.675, -2.929], [-3.239, 1.87, -2.929], [-9.716, 0.0, -2.296], [-11.336, 2.805, -2.296], [-6.478, 0.0, -2.296], [-8.097, 2.805, -2.296], [-3.239, 0.0, -2.296], [-4.858, 2.805, -2.296], [0.0, 0.0, -2.296], [-1.619, 2.805, -2.296], [-9.716, 0.0, -0.316], [-11.336, 2.805, -0.316], [-6.478, 0.0, -0.316], [-8.097, 2.805, -0.316], [-3.239, 0.0, -0.316], [-4.858, 2.805, -0.316], [0.0, 0.0, -0.316], [-1.619, 2.805, -0.316], [-11.336, 4.675, 0.316], [0.0, 1.87, 0.316], [-8.097, 4.675, 0.316], [-9.716, 1.87, 0.316], [-4.858, 4.675, 0.316], [-6.478, 1.87, 0.316], [-1.619, 4.675, 0.316], [-3.239, 1.87, 0.316], [-11.336, 4.675, 2.296], [0.0, 1.87, 2.296], [-8.097, 4.675, 2.296], [-9.716, 1.87, 2.296], [-4.858, 4.675, 2.296], [-6.478, 1.87, 2.296], [-1.619, 4.675, 2.296], [-3.239, 1.87, 2.296], [-9.716, 0.0, 2.929], [-11.336, 2.805, 2.929], [-6.478, 0.0, 2.929], [-8.097, 2.805, 2.929], [-3.239, 0.0, 2.929], [-4.858, 2.805, 2.929], [0.0, 0.0, 2.929], [-1.619, 2.805, 2.929], [-9.702, 0.004, 4.914], [-11.337, 2.785, 4.91], [-6.478, 0.007, 4.925], [-8.096, 2.816, 4.914], [-3.253, 0.004, 4.913], [-4.859, 2.815, 4.914], [0.001, 0.002, 4.907], [-1.618, 2.784, 4.91], [-11.328, 4.665, 5.483], [0.001, 1.865, 5.555], [-8.092, 4.676, 5.559], [-9.706, 1.874, 5.538], [-4.864, 4.676, 5.555], [-6.478, 1.882, 5.534], [-1.626, 4.665, 5.481], [-3.249, 1.874, 5.539], [-6.475, 0.048, 8.13], [-9.697, 1.886, 7.528], [-3.257, 1.887, 7.528], [0.002, 1.858, 7.555], [-1.626, 4.649, 7.451], [-11.326, 4.649, 7.453], [-6.478, 1.91, 7.521], [-8.096, 4.686, 7.555], [-4.858, 4.685, 7.551], [-4.868, 2.812, 8.192], [-8.088, 2.81, 8.193], [-9.758, 0.006, 8.108], [0.0, 5.546, 8.073], [-3.197, 0.004, 8.103], [-11.319, 2.818, 8.138], [-1.633, 2.818, 8.135], [-4.86, 2.845, 10.206], [-8.093, 2.846, 10.207], [-6.478, 1.944, 11.032], [-8.115, 4.748, 10.606], [-4.834, 4.746, 10.626], [-9.821, 0.004, 10.077], [-3.129, 0.001, 10.07], [0.003, 5.454, 10.021], [-11.327, 2.795, 10.143], [-1.621, 2.795, 10.14], [-11.34, 4.626, 10.927], [-1.61, 4.626, 10.928], [-6.473, 0.097, 10.118], [-12.952, 1.774, 10.523], [-9.736, 1.878, 10.806], [-3.216, 1.874, 10.78], [-8.557, 0.478, 12.936], [-4.377, 0.487, 12.935], [-12.952, 0.617, 12.909], [-6.458, -0.919, 14.04], [-6.476, 1.964, 13.813], [-2.038, -0.925, 13.713], [-10.914, -0.917, 13.724], [-10.624, 1.945, 13.842], [-2.291, 1.935, 13.861], [-4.283, 3.374, 14.895], [-8.638, 3.35, 14.901], [-12.944, 3.247, 14.805], [-6.468, 0.6, 16.244], [-10.769, 0.502, 16.159], [-2.155, 0.462, 16.158], [-8.608, -0.864, 17.296], [-12.939, -0.939, 17.218], [-4.315, -0.86, 17.33], [-8.66, 1.948, 17.316], [-12.929, 1.873, 17.266], [-4.266, 1.951, 17.258], [-6.465, 3.378, 18.412], [-10.792, 3.347, 18.382], [-2.122, 3.258, 18.347], [-8.622, 0.497, 19.663], [-12.929, 0.495, 19.617], [-4.309, 0.571, 19.652], [-10.739, -0.862, 20.796], [-2.152, -0.908, 20.631], [-6.513, -0.843, 20.84], [-10.812, 1.92, 20.726], [-2.116, 1.881, 20.786], [-6.455, 1.936, 20.737], [-8.628, 3.258, 21.862], [-12.926, 3.348, 21.784], [-4.314, 3.394, 21.788]]}}], "notes_on_the_results": {"notes": ["at electron barriers under 0.37 eV the Fermi level is inside r²SCAN's own conduction band, whose electrons may hold the barrier up", "the search could add or remove atoms at the chemical potentials given, as if from a reservoir, and the interface energy includes what that gained; had the two crystals been their only source, with pure elements left over, the same cells would give 1.30 J/m², or less if those elements reacted in turn"]}, "run_times": ["structure search with the learned potential PET-MAD, 2 runs (178 to 192 atoms): 645 to 823 s each on 16 vCPUs (AMD EPYC).", "r²SCAN relaxation in our DFT code, 2 runs (178 to 192 atoms): 366 to 651 s each on 16 vCPUs (Intel Xeon).", "r²SCAN single point in our DFT code (178 atoms): 2,737 s on 16 vCPUs (Intel Xeon).", "r²SCAN single point in our DFT code (192 atoms): 700 s on 16 vCPUs (Intel Xeon)."]}